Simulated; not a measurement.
{"material": "amorphous Ge₀.₇B₀.₃O₁.₈₅ on Si", "family": "amorphous insulators on silicon, germanium and other cubic channels", "design": {"channel": "Si", "host": "Ge", "guest": "B", "share": 0.3, "nitrogen": 0}, "what": "one cell of amorphous Ge₀.₇B₀.₃O₁.₈₅", "formula": "B12Ge28O74", "method": "Quenched from the melt with the learned potential PET-MAD, which also gave the vibrations, and relaxed with its cell in r²SCAN (our DFT code). The gap with vibrations is from one snapshot, so its difference from the gap at rest is noisy. A gap is at Γ. It passes over one filled level for every 20 anions, and up to as many empty ones that are spread over fewer than ten atoms. The optical permittivity is from r²SCAN in VASP.", "check_against_measurements": {"summary": "This method failed its check, against internal photoemission from one group on 12 channels and photoemission from seven groups on silicon. Between channels, a change in the insulator's conduction edge over the channel's valence edge was 0.68 eV off (root mean square), where 0.5 was allowed and predicting no change gives 0.70. A change of insulator was 0.69 eV off for electrons, against 0.64, and 0.87 for holes, against 0.92. Without silica, both were about twice as far off as predicting no change. Against internal photoemission, the conduction edges of insulators other than silica lay 0.5 eV too low on silicon, on average, and 0.5 eV too high on germanium. Barriers for holes were 0.7 eV too high on average, and Al₂O₃'s and HfO₂'s on silicon 0.9 to 2.3 eV too high. Nine of the alloy channels weren't compared, SiGe among them. The channel's gap, which the barrier for electrons subtracts, is unchecked, as are the density, the permittivity and the bonds.", "properties": {}}, "caveats": ["By our own rule, a cell is partly crystallised if its cations' strongest Bragg peak is over half a perfect crystal's. Glassy ones have 0.15 to 0.4 of it, and some lie between.", "The hybrid's gaps of these glasses can miss those of real films by about 2 eV either way. Silica's is 9.9 eV against a measured 8.9 (Afanas'ev and Stesmans, 2000)."], "quench_ps": 14.4, "partly_crystallised": false, "density_g_cm3": 3.184, "optical_permittivity_zz": 2.442, "gap_ev": {"r2scan": 3.775, "hse06": 5.045, "dielectric_dependent_pbe0": 7.572, "dielectric_dependent_pbe0_with_vibrations": 7.035}, "cations": {"B": {"anions_around": 3.0, "median_bond_angstrom": 1.37}, "Ge": {"anions_around": 4.036, "median_bond_angstrom": 1.749}}, "largest_force_left_ev_angstrom": 0.046, "structure_from_learned_potential": {"lattice_angstrom": [[12.095, 0.0, 0.0], [0.0, 12.095, 0.0], [0.0, 0.0, 12.095]], "sites_fractional": [["O", 0.2504, 0.555, 0.4727], ["O", 0.0648, 0.8735, 0.5207], ["O", 0.6329, 0.1426, 0.6694], ["O", 0.0643, 0.4234, 0.4045], ["Ge", 0.3354, 0.0397, 0.6322], ["Ge", 0.7474, 0.0584, 0.699], ["B", 0.6279, 0.7912, 0.5076], ["Ge", 0.7802, 0.6282, 0.5497], ["O", 0.799, 0.4651, 0.1948], ["O", 0.9765, 0.5704, 0.7566], ["O", 0.1898, 0.7483, 0.1771], ["Ge", 0.9676, 0.1261, 0.8268], ["O", 0.1641, 0.135, 0.9699], ["O", 0.8785, 0.3674, 0.8129], ["O", 0.0242, 0.048, 0.5683], ["Ge", 0.3424, 0.0571, 0.1798], ["B", 0.5225, 0.4395, 0.3021], ["O", 0.165, 0.351, 0.0817], ["O", 0.5455, 0.486, 0.5929], ["B", 0.5115, 0.8833, 0.6461], ["O", 0.2819, 0.3057, 0.8738], ["Ge", 0.1488, 0.2088, 0.0944], ["O", 0.0129, 0.1932, 0.1474], ["Ge", 0.0791, 0.3603, 0.5326], ["O", 0.0897, 0.2193, 0.5124], ["O", 0.2215, 0.1362, 0.1931], ["Ge", 0.1989, 0.8548, 0.2745], ["O", 0.6801, 0.558, 0.0222], ["O", 0.4904, 0.4181, 0.9781], ["O", 0.4426, 0.3607, 0.2864], ["O", 0.7823, 0.9851, 0.5787], ["O", 0.2716, 0.7337, 0.946], ["O", 0.3136, 0.9345, 0.2474], ["Ge", 0.6253, 0.451, 0.9439], ["O", 0.6475, 0.4868, 0.8068], ["O", 0.7027, 0.3263, 0.964], ["O", 0.208, 0.5168, 0.2458], ["O", 0.7142, 0.9908, 0.8221], ["O", 0.194, 0.4134, 0.6024], ["Ge", 0.4642, 0.2618, 0.1837], ["Ge", 0.8429, 0.3294, 0.9444], ["Ge", 0.6854, 0.5501, 0.1661], ["O", 0.8469, 0.0125, 0.3405], ["Ge", 0.1631, 0.7171, 0.0403], ["O", 0.3076, 0.7217, 0.7534], ["O", 0.392, 0.0158, 0.0501], ["O", 0.7913, 0.6109, 0.4062], ["O", 0.6612, 0.7061, 0.5743], ["Ge", 0.898, 0.4602, 0.705], ["O", 0.4278, 0.115, 0.5477], ["Ge", 0.5102, 0.0632, 0.9814], ["Ge", 0.8996, 0.1225, 0.0985], ["Ge", 0.931, 0.9275, 0.2597], ["O", 0.191, 0.8631, 0.817], ["O", 0.7836, 0.5089, 0.6299], ["O", 0.6086, 0.2623, 0.1649], ["O", 0.9708, 0.8042, 0.7719], ["Ge", 0.1239, 0.4776, 0.1346], ["B", 0.2507, 0.5086, 0.5767], ["O", 0.9952, 0.9979, 0.8837], ["Ge", 0.9943, 0.6943, 0.6829], ["Ge", 0.7635, 0.7301, 0.3279], ["O", 0.9918, 0.487, 0.196], ["B", 0.8983, 0.4514, 0.1448], ["O", 0.9617, 0.3744, 0.6116], ["O", 0.2188, 0.9959, 0.5575], ["O", 0.0783, 0.2036, 0.7789], ["Ge", 0.7958, 0.0715, 0.4611], ["O", 0.8633, 0.1396, 0.7315], ["O", 0.4921, 0.1714, 0.8892], ["O", 0.54, 0.945, 0.9025], ["Ge", 0.0557, 0.868, 0.8685], ["B", 0.0021, 0.1488, 0.5233], ["O", 0.9162, 0.4028, 0.0423], ["O", 0.9074, 0.9814, 0.1238], ["B", 0.6683, 0.178, 0.1219], ["O", 0.5572, 0.4679, 0.4048], ["O", 0.0642, 0.6587, 0.3918], ["O", 0.4642, 0.3471, 0.7705], ["O", 0.628, 0.0888, 0.0654], ["Ge", 0.2114, 0.1872, 0.8403], ["B", 0.5483, 0.4155, 0.5055], ["Ge", 0.4252, 0.3014, 0.9119], ["B", 0.6128, 0.9368, 0.8187], ["B", 0.3587, 0.6234, 0.7307], ["Ge", 0.1305, 0.75, 0.4851], ["O", 0.2885, 0.1005, 0.7553], ["O", 0.132, 0.5763, 0.03], ["O", 0.6772, 0.8165, 0.4074], ["O", 0.4102, 0.9241, 0.6736], ["B", 0.2594, 0.7729, 0.8399], ["O", 0.8969, 0.1745, 0.4888], ["O", 0.4415, 0.1334, 0.2503], ["Ge", 0.1446, 0.5388, 0.3726], ["O", 0.6608, 0.1226, 0.4393], ["O", 0.3871, 0.2545, 0.0625], ["O", 0.5933, 0.8776, 0.7244], ["O", 0.5629, 0.492, 0.2106], ["O", 0.5455, 0.3041, 0.5137], ["B", 0.1083, 0.9738, 0.5502], ["O", 0.6956, 0.6865, 0.2092], ["O", 0.8836, 0.7936, 0.2776], ["O", 0.5384, 0.8531, 0.5403], ["O", 0.4559, 0.596, 0.7786], ["Ge", 0.5646, 0.1661, 0.5428], ["O", 0.8949, 0.7104, 0.5811], ["O", 0.3166, 0.5509, 0.6557], ["Ge", 0.5214, 0.4724, 0.7338], ["O", 0.8988, 0.1856, 0.9522], ["O", 0.7811, 0.1872, 0.1429], ["O", 0.1231, 0.684, 0.6158], ["O", 0.2396, 0.7953, 0.401], ["O", 0.0515, 0.8005, 0.9961], ["O", 0.0739, 0.9313, 0.2829]]}, "structure_after_r2scan": {"lattice_angstrom": [[11.961, 0.314, 0.442], [0.314, 12.162, -0.003], [0.442, -0.003, 12.024]], "sites_fractional": [["O", 0.239, 0.5608, 0.4609], ["O", 0.075, 0.897, 0.5125], ["O", 0.6408, 0.1559, 0.6697], ["O", 0.0448, 0.4453, 0.414], ["Ge", 0.3437, 0.0306, 0.6481], ["Ge", 0.7543, 0.068, 0.7029], ["B", 0.6326, 0.7854, 0.5136], ["Ge", 0.7906, 0.6251, 0.547], ["O", 0.7798, 0.4628, 0.1924], ["O", 0.9812, 0.5626, 0.7491], ["O", 0.2417, 0.7586, 0.1457], ["Ge", 0.9695, 0.1318, 0.8242], ["O", 0.1599, 0.1411, 0.9836], ["O", 0.869, 0.371, 0.8144], ["O", 0.0544, 0.0722, 0.5828], ["Ge", 0.3296, 0.0669, 0.198], ["B", 0.4958, 0.4469, 0.3086], ["O", 0.1537, 0.3579, 0.0923], ["O", 0.5841, 0.449, 0.5921], ["B", 0.5237, 0.881, 0.6676], ["O", 0.2806, 0.3083, 0.8797], ["Ge", 0.1355, 0.2176, 0.1075], ["O", 0.9936, 0.2055, 0.1564], ["Ge", 0.0898, 0.3544, 0.5156], ["O", 0.0959, 0.2209, 0.4664], ["O", 0.2012, 0.1436, 0.2084], ["Ge", 0.2128, 0.8453, 0.2613], ["O", 0.6581, 0.5645, 0.0274], ["O", 0.4759, 0.4211, 0.9819], ["O", 0.4123, 0.3765, 0.2936], ["O", 0.7998, 0.9856, 0.5867], ["O", 0.2783, 0.7173, 0.9084], ["O", 0.3068, 0.9467, 0.2711], ["Ge", 0.6128, 0.4559, 0.9508], ["O", 0.6468, 0.4856, 0.8113], ["O", 0.6957, 0.3335, 0.9787], ["O", 0.1873, 0.5348, 0.24], ["O", 0.717, 0.001, 0.8267], ["O", 0.2145, 0.3946, 0.5668], ["Ge", 0.443, 0.271, 0.1956], ["Ge", 0.8379, 0.3339, 0.9491], ["Ge", 0.6649, 0.5533, 0.1717], ["O", 0.8541, 0.9935, 0.3395], ["Ge", 0.1823, 0.7196, 0.0252], ["O", 0.3074, 0.7072, 0.7112], ["O", 0.3883, 0.0211, 0.068], ["O", 0.8167, 0.614, 0.4018], ["O", 0.6571, 0.6898, 0.5694], ["Ge", 0.9093, 0.4522, 0.7019], ["O", 0.4403, 0.1004, 0.5615], ["Ge", 0.5099, 0.0637, 0.9953], ["Ge", 0.8933, 0.1285, 0.1034], ["Ge", 0.9347, 0.9151, 0.2405], ["O", 0.1897, 0.8512, 0.7904], ["O", 0.8059, 0.5003, 0.6158], ["O", 0.59, 0.2666, 0.1775], ["O", 0.9637, 0.7916, 0.796], ["Ge", 0.1105, 0.4909, 0.132], ["B", 0.259, 0.496, 0.5512], ["O", 0.0051, 0.0013, 0.8694], ["Ge", 0.9848, 0.6943, 0.6897], ["Ge", 0.7695, 0.7262, 0.3225], ["O", 0.9703, 0.5052, 0.1878], ["B", 0.8847, 0.4578, 0.1407], ["O", 0.9892, 0.3524, 0.626], ["O", 0.2396, 0.9786, 0.5702], ["O", 0.0777, 0.2181, 0.7941], ["Ge", 0.8089, 0.0613, 0.4613], ["O", 0.8651, 0.149, 0.7344], ["O", 0.4921, 0.1677, 0.8984], ["O", 0.5491, 0.9426, 0.9196], ["Ge", 0.0586, 0.8659, 0.8647], ["B", 0.0169, 0.1501, 0.5087], ["O", 0.9132, 0.4065, 0.0388], ["O", 0.9159, 0.9868, 0.1135], ["B", 0.6551, 0.18, 0.1349], ["O", 0.5347, 0.4657, 0.4103], ["O", 0.0481, 0.6791, 0.3995], ["O", 0.4742, 0.3386, 0.7764], ["O", 0.6212, 0.0918, 0.0782], ["Ge", 0.2088, 0.1938, 0.8529], ["B", 0.5479, 0.3993, 0.5014], ["Ge", 0.4226, 0.3007, 0.9197], ["B", 0.6229, 0.9388, 0.8295], ["B", 0.3635, 0.6065, 0.6962], ["Ge", 0.127, 0.7624, 0.4827], ["O", 0.2824, 0.0984, 0.7657], ["O", 0.1348, 0.5859, 0.0258], ["O", 0.6886, 0.8162, 0.415], ["O", 0.4201, 0.9224, 0.7064], ["B", 0.2611, 0.7591, 0.8046], ["O", 0.9102, 0.1601, 0.4754], ["O", 0.418, 0.1472, 0.2678], ["Ge", 0.1271, 0.5545, 0.3738], ["O", 0.6723, 0.1134, 0.4424], ["O", 0.3765, 0.2594, 0.0727], ["O", 0.6102, 0.8769, 0.7361], ["O", 0.5379, 0.5021, 0.2172], ["O", 0.5292, 0.2904, 0.4947], ["B", 0.1275, 0.9832, 0.5565], ["O", 0.6814, 0.6833, 0.2242], ["O", 0.8772, 0.7868, 0.2416], ["O", 0.5457, 0.8529, 0.5579], ["O", 0.4551, 0.5828, 0.7524], ["Ge", 0.5692, 0.1627, 0.5465], ["O", 0.8798, 0.7194, 0.5996], ["O", 0.3306, 0.528, 0.6257], ["Ge", 0.534, 0.4574, 0.7308], ["O", 0.8937, 0.1882, 0.9567], ["O", 0.7669, 0.1853, 0.157], ["O", 0.1153, 0.6982, 0.6137], ["O", 0.2417, 0.7752, 0.3849], ["O", 0.0705, 0.8152, 0.9997], ["O", 0.0761, 0.9061, 0.2624]]}, "run_times": ["r²SCAN and HSE06 on the channel's crystal in our DFT code (8 atoms): 26 s on 16 vCPUs (Intel Xeon).", "melt, quench and vibrations of the glass with PET-MAD, 6 runs (114 atoms): 2,451 to 2,650 s each on 4 vCPUs (AMD EPYC).", "r²SCAN relaxation of the glass in our DFT code, 6 runs (114 atoms): 265 to 439 s each on 16 vCPUs (AMD EPYC, Intel Xeon).", "levels of the glass in our DFT code, once with HSE06 and twice with dielectric-dependent PBE0, 6 runs (114 atoms): 340 to 924 s each on 16 vCPUs (AMD EPYC, Intel Xeon).", "melt and quench of the insulator on the channel with PET-MAD, 10 runs (235 atoms): 533 to 1,844 s each on 16 vCPUs (AMD EPYC, Intel Xeon).", "r²SCAN relaxation of the stack in our DFT code, 10 runs (235 atoms): 141 to 675 s each on 16 vCPUs (AMD EPYC, Intel Xeon)."]}